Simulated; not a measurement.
{"title": "Ca dissolved in IrO₂", "series": ["Ca in conducting borides, oxides and phosphides, on a metal's site", "Guests in IrO₂, on the Ir site"], "method": "Plane-wave PAW DFT in our DFT code, in a neutral periodic cell of the ideal crystal, of fixed size, at 0 K, with no zero-point energy or spin–orbit coupling. The learned potentials PET-MAD-S 1.6 and PET-OMat-S 1.0 proposed starting structures, and give none of the values. r²SCAN relaxed them with quicker settings: a 2×2×2 k-mesh, a smearing of 0.2 eV, coarser grids, larger cores for a host's late metals, and plane waves that fade out around 390 eV. r²SCAN's energies are single points at those structures, on a 5×5×5 mesh (interpolated from a coarser one) with that cutoff at 570 eV and a search for lower electronic and magnetic states, and are extrapolated from a smearing of 0.1 eV to none. PBEsol, RPBE and optB86b-vdW gave single points on the coarse mesh, with spin only where r²SCAN has moments and with those structures stretched to each one's own lattice, and take r²SCAN's correction for the mesh.", "definitions": "A solution energy is that of putting one guest atom in the crystal, and is positive where that costs energy. The guest comes from face-centred cubic Ca. A removed host atom goes to a reservoir at either of two limits. Each is where the host meets that pure element (face-centred cubic Ir; O₂ gas) or, if that comes first, where the other element's vacancies cost nothing. Each method has its own limits, which are named as in r²SCAN. These are outer bounds, which ignore antisites, the host's other compounds and any that the guest would form. A relaxation volume is by how much the defect would swell the crystal at a fixed shape (which the bulk modulus also assumes), from the cell's pressure. The strain energy is roughly what that swelling would take off the solution energy, and hasn't been taken off. A route's highest saddle includes the making of any vacancy, and so is its activation energy in equilibrium, along its easiest direction. Routes and sites that aren't listed aren't compared, and may be lower.", "known_errors": "These solution energies haven't been checked against measurements. In compounds, activation energies were on average 51% off the measured ones, and 9 of 10 were too high. That misses our mark for the values. In tests, a final mesh 1.6 times as dense moved 9 solution energies by 0.03 eV on average (0.9% of their size, and 0.06 eV at most). Cells of twice the size moved 15 solution energies by 0.05 eV on average (1.4% of their size, and 0.19 eV at most). VASP in our DFT code's place moved 9 solution energies by 0.01 eV on average (0.3% of their size, and 0.03 eV at most).", "doubts": ["Some of these results are doubtful; see the notes after them."], "host": {"name": "IrO₂", "structure": "rutile", "space_group": "P4_2/mnm (136)", "r²SCAN lattice constants, Å": [4.488, 4.488, 3.161], "r²SCAN bulk modulus, GPa": 305, "supercell": "144 sites, at least 12.69 Å from their images", "formation energy, eV per atom": {"r²SCAN": -0.95, "PBEsol": -0.88, "RPBE": -0.61, "optB86b-vdW": -0.95}, "r²SCAN mean Bader charges, e": {"Ir": 1.86, "O": -0.93}, "r²SCAN chemical potentials, in eV from the pure elements'": {"Ir-rich": {"Ir": 0.0, "O": -1.43}, "O-rich": {"Ir": -2.86, "O": 0.0}}}, "sites": {"on the Ir site": {"solution energy, eV": {"against pure Ir": {"r²SCAN": -3.15, "PBEsol": -3.35, "RPBE": -3.64, "optB86b-vdW": -3.55}, "Ir-rich": {"r²SCAN": -3.15, "PBEsol": -3.35, "RPBE": -3.64, "optB86b-vdW": -3.55}, "O-rich": {"r²SCAN": -6.0, "PBEsol": -6.01, "RPBE": -5.47, "optB86b-vdW": -6.38}}, "agreement": "r²SCAN, PBEsol, RPBE and optB86b-vdW put its value against pure Ir from -3.64 to -3.15 eV, a spread of 16% of r²SCAN's value.", "in r²SCAN": {"guest's nearest atoms' distances, Å": {"O": [2.12, 2.12, 2.17, 2.17, 2.17, 2.17]}, "guest's Bader charge, e": 1.58, "guest's Bader volume, Å³": 10.0, "guest's moment, μB": 0.0, "relaxation volume, Å³": 8.7, "those distances in the perfect crystal, Å": {"O": [1.96, 1.96, 1.99, 1.99, 1.99, 1.99]}, "guest's distance from the site, Å": 0.0, "largest move of a host atom, Å": 0.18, "strain energy of the fixed cell, eV": 0.05, "atoms around the guest (x y z from it, Å)": "O 1.50 1.49 0.00; O -1.50 -1.50 0.00; O -0.91 0.92 -1.74; O -0.91 0.92 1.74; O 0.92 -0.92 -1.74; O 0.91 -0.92 1.74; Ir 0.00 0.00 -3.20; Ir 0.00 0.00 3.20; O -1.37 3.08 0.00; O -3.08 1.37 0.00; O 3.08 -1.38 0.00; O 1.37 -3.08 0.00"}}}, "compared": {"Ir-rich": {"each route's highest saddle over the guest on its lowest site, eV": {"by Ir vacancies": {"r²SCAN": 8.49, "PBEsol": 7.34, "RPBE": 6.05, "optB86b-vdW": 7.36}}}, "O-rich": {"each route's highest saddle over the guest on its lowest site, eV": {"by Ir vacancies": {"r²SCAN": 5.63, "PBEsol": 4.69, "RPBE": 4.22, "optB86b-vdW": 4.52}}}}, "notes_on_the_results": {"doubts": ["The route by Ir vacancies has doubts, which its own record lists."]}, "run_times": ["r²SCAN relaxation of the perfect supercell, in our DFT code (144 atoms): 59 s on 16 vCPUs (AMD EPYC).", "r²SCAN single points at the full cutoff, on the fine mesh with a search for lower electronic states, and on the coarse mesh, in our DFT code (144 atoms): 539 s on 32 vCPUs (AMD EPYC).", "single points in PBEsol, RPBE, optB86b-vdW, in our DFT code (144 atoms): 159 s on 8 vCPUs (AMD EPYC).", "relaxations of a reference crystal or molecule in each functional, in our DFT code, 8 runs (1 to 6 atoms): 8 to 46 s each on 8 vCPUs (AMD EPYC, AMD EPYC 9755, Intel Xeon Platinum 8488C).", "a search for single sites' forms with the learned potential PET-MAD-S 1.6, which only proposes structures (144 atoms): 96 s on 4 vCPUs (Intel Xeon).", "r²SCAN relaxations of one site, in our DFT code (144 atoms): 117 s on 8 vCPUs (AMD EPYC 9755).", "r²SCAN single points at the full cutoff, on the fine mesh with a search for lower electronic states, and on the coarse mesh, in our DFT code (144 atoms): 67 s on one H100.", "single points in PBEsol, RPBE, optB86b-vdW, in our DFT code (144 atoms): 15 s on one H100."]}